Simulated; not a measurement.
{"formula": "LaNb7O12", "space_group": "P2_1/c", "property": "Bader charges", "method": {"name": "r²SCAN, with Bader's analysis of the density", "program": "our DFT code", "known_error": "In our tests on over 100 crystals, our DFT code's and VASP's mean charges of an element differed by 0.01 e in the median, and by about 0.3 e at most, in perchlorates, where our DFT code's match a calculation with all the electrons."}, "notes": ["Sites are numbered by element in the order of the structure's list, and are given only where an element's atoms differ by 0.05 e or more.", "A Bader charge is not an oxidation state: in a salt it's usually smaller, and in an alloy it also counts how the atoms share the space.", "Our own script averages the atoms' charges, and gives any maximum of the density on a bond between two like atoms of a non-metal or metalloid to those atoms."], "structure": {"cell": {"a": 10.797, "b": 9.226, "c": 10.341, "beta": 104.35}, "sites": [["La", "4e", 0.3335, 0.017, 0.0508], ["Nb", "4e", -0.0001, 0.1146, 0.8398], ["Nb", "4e", 0.1489, 0.6273, 0.9613], ["Nb", "4e", 0.1553, 0.1254, 0.6176], ["Nb", "4e", 0.2799, 0.1159, 0.4075], ["Nb", "4e", 0.2824, 0.6235, 0.2324], ["Nb", "4e", 0.4118, 0.6343, 0.0319], ["Nb", "4e", 0.419, 0.1192, 0.6846], ["O", "2a", 0, 0, 0], ["O", "2c", 0, 0, 0.5], ["O", "4e", 0.0043, 0.2323, 0.6839], ["O", "4e", 0.1363, 0.741, 0.621], ["O", "4e", 0.1388, 0.5056, 0.7839], ["O", "4e", 0.1508, 0.0089, 0.7937], ["O", "4e", 0.1508, 0.236, 0.9541], ["O", "4e", 0.2809, 0.7291, 0.4208], ["O", "4e", 0.2912, 0.2313, 0.2206], ["O", "4e", 0.4139, 0.7304, 0.6873], ["O", "4e", 0.4238, 0.2491, 0.0186], ["O", "4e", 0.4292, 0.502, 0.3562], ["O", "4e", 0.4309, 0.5007, 0.8621]], "relaxed_in": "r²SCAN", "starting_structure": "a calculated one from the Materials Project"}, "values": {"mean_charges_e": {"La": 2.23, "Nb": 1.88, "O": -1.28}, "charges_of_unlike_sites_e": {"Nb1": 2.84, "Nb2": 1.73, "Nb3": 1.72, "Nb4": 1.74, "Nb5": 1.75, "Nb6": 1.64, "Nb7": 1.74, "O1": -1.22, "O2": -1.31, "O3": -1.21, "O4": -1.27, "O5": -1.24, "O6": -1.27, "O7": -1.3, "O8": -1.29, "O9": -1.29, "O10": -1.3, "O11": -1.31, "O12": -1.3, "O13": -1.33}, "mean_basin_volumes_Å3": {"La": 19.4, "Nb": 11.4, "O": 12.5}}, "ground_state": {"method": "r²SCAN", "program": "our DFT code", "energy_above_hull_meV_per_atom": 0, "magnetic_order": "none"}, "notes_on_the_results": {"notes": ["The remaining notes are on the crystal's structure and ground state.", "At its size, the gap in r²SCAN is typically 20 to 40% too narrow, by our tests, and can be under half the real one."]}, "run_times": {"this_property": ["Our DFT code, r²SCAN single point with Bader charges (80 atoms, 36 k-points): 95 s on 16 vCPUs (AMD EPYC)."]}}